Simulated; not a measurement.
{"formula": "Na3LaY2Se6", "space_group": "C2/m", "property": "relaxed structure and formation energy", "method": {"name": "r²SCAN+rVV10", "program": "dft"}, "notes": ["A learned potential took the relaxation's first steps, and DFT finished it. No distortion of lower symmetry was looked for, except any that an order of spins or orbitals brings, so the crystal may be unstable against one.", "The hull is built from a list of measured and predicted phases of these elements, in the same method. Most of those were relaxed by a learned potential and then loosely by DFT, which in a few left the potential's cell as it was.", "In our tests the cohesive energies of 22 transition metals missed by 0.4 eV per atom on average, and a compound carries its elements' errors in proportion.", "A label such as Na1 counts that element's sites, in the structure's order.", "The formation energy is relative to bcc Na, double hcp La, hcp Y (ferromagnetic in r²SCAN+rVV10, unlike the real metal; the moments lower that metal by about 40 meV per Y atom) and trigonal Se.", "Our list of phases has no other structure of this formula, so none was compared.", "The gap in r²SCAN+rVV10 is typically 20 to 30% too narrow, by our tests."], "structure": {"cell": {"a": 7.263, "b": 12.58, "c": 7.279, "beta": 109.47}, "sites": [["Na", "2a", 0, 0, 0], ["Na", "4g", 0, 0.3349, 0], ["La", "2d", 0, 0.5, 0.5], ["Y", "4h", 0, 0.1669, 0.5], ["Se", "4i", 0.2337, 0, 0.7366], ["Se", "8j", 0.2514, 0.3274, 0.7357]], "relaxed_in": "r²SCAN+rVV10", "before_relaxation": {"source": "a calculated one from the Alexandria database", "space_group": "C2/m", "cell": {"a": 7.322, "b": 12.685, "c": 7.414, "beta": 109.26}, "sites": [["Na", "2a", 0, 0, 0], ["Na", "4g", 0, 0.3343, 0], ["La", "2d", 0, 0.5, 0.5], ["Y", "4h", 0, 0.1669, 0.5], ["Se", "4i", 0.2332, 0, 0.7329], ["Se", "8j", 0.2497, 0.3278, 0.7319]]}}, "values": {"formation_energy_eV_per_atom": -1.995, "energy_above_hull_meV_per_atom": 6, "cohesive_energy_eV_per_atom": 4.71, "band_gap_eV": 2.34, "gap_is_direct": false, "least_direct_gap_eV": 2.65, "density_g_per_cm3": 4.55, "volume_Å3_per_atom": 26.13, "magnetic_order": "none", "dimensions_of_bonding": 3, "is_polar": false, "nearest_neighbours_Å": {"Y–Se": 2.88, "Na–Se": 2.95, "La–Se": 2.98}, "neighbours": {"Na1": "6 Se (2 at 2.95 and 4 at 3.06 Å) [NaSe₆ octahedron, angles 86 to 94°]", "Na2": "6 Se (2 at 2.97, 2 at 3.04 and 2 at 3.06 Å) [NaSe₆ octahedron, angles 86 to 94°]", "La": "6 Se (4 at 2.98 and 2 at 2.99 Å) [LaSe₆ octahedron, angles 87 to 93°]", "Y": "6 Se at 2.88 Å [YSe₆ octahedron]", "Se1": "2 Y at 2.88 Å, 3 Na (1 at 2.95 and 2 at 3.04 Å) and 1 La at 2.99 Å", "Se2": "2 Y at 2.88 Å, 3 Na (1 at 2.97 and 2 at 3.06 Å) and 1 La at 2.98 Å"}, "lowest_mixture_of_other_formulas": [{"formula": "NaYSe2", "space_group": "R-3m", "share_of_atoms": 0.667, "formation_energy_eV_per_atom": -1.995, "structure_is_from": "the Materials Project"}, {"formula": "NaLaSe2", "space_group": "R-3m", "share_of_atoms": 0.333, "formation_energy_eV_per_atom": -2.013, "structure_is_from": "the Materials Project"}], "energy_above_that_mixture_meV_per_atom": 6}, "notes_on_the_results": {"notes": ["Through its 6 Se, each Na shares edges with 6 Na, 2 La and 4 Y, and corners with 2 La and 4 Y. Through its 6 Se, La shares edges with 6 Na and 6 Y, and corners with 6 Na. Through its 6 Se, Y shares edges with 6 Na, 3 La and 3 Y, and corners with 6 Na.", "No moments survive from a start with parallel spins.", "The band gap is indirect, from Γ to the zone-boundary point k = (0, 1, 0). The least direct gap lies at the zone-boundary point k = (0.5, 0.5, −0.5). Here k is in the reciprocal axes of the conventional cell."], "on_the_method": {"known_error": "On compounds with a large volume per atom in our tests, it missed measured formation enthalpies by 0.06 eV per atom and volumes by 1.7% on average. Its competing phases and elements may have used any of our builds. Put on one zero, their energies agreed within 0.13 meV per atom in nine of ten, but about one magnetic run in fifty ended in another state."}}, "run_times": {"relaxation_and_ground_state": ["The learned potential PET-MAD, first guess at the structure, which DFT may not use (12 atoms): 15 s on 4 vCPUs (AMD EPYC).", "r²SCAN+rVV10 single point (12 atoms, 40 k-points, spin-polarised): 39 s on 4 vCPUs (Intel Xeon).", "r²SCAN+rVV10 single point (12 atoms, 5×5×5 k-mesh): 5 s on 16 vCPUs (AMD EPYC).", "r²SCAN+rVV10 relaxation (12 atoms, 40 k-points, 5 steps): 18 s on 16 vCPUs (Intel Xeon).", "r²SCAN+rVV10 single point with band energies, 2 runs (12 atoms, 36 k-points): 5 s (bands at 34 k-points) and 17 s (bands at 79 k-points) on 16 vCPUs.", "r²SCAN+rVV10 single point with band energies (12 atoms, 36 k-points, bands at 8 k-points): 18 s on 4 vCPUs (Intel Xeon).", "Together these used 17 vCPU-minutes."]}}